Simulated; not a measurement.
{"formula": "BaV4O9", "space_group": "P2/c", "property": "vacancy", "of": {"defect": "V vacancy", "site": ["V", "4g", 0.4315, 0.2489, 0.0495], "charge": 0}, "method": {"name": "r²SCAN+U (U = 1 eV on V) supercell, relaxed in a fixed cell", "program": "dft", "known_error": ""}, "notes": ["It is in an antiferromagnetic supercell of 112 atoms that repeats every 9.7 Å.", "With a U, the energy of elemental V has a shift that is fitted to measured formation enthalpies.", "In the compound the chemical potential of V is at most its element's, and wherever it is lower, the vacancy costs less by as much.", "Only the neutral defect was calculated, though in a crystal with a gap a charged one may cost less.", "An element's sites are numbered in the order in which the structure lists them.", "The remaining notes are on the crystal's structure and ground state.", "r²SCAN+U can choose the wrong magnetic order, or give one to a crystal that really has none.", "A U can give moments to a compound with one d electron that really has none, as it does the metal SrVO₃, and VO₂, whose ions really pair."], "caution": "The crystal's structure or ground state is in some doubt; see the notes after the results.", "structure": {"cell": {"a": 7.77, "b": 4.975, "c": 9.344, "beta": 111.35}, "sites": [["Ba", "2e", 0, 0.1721, 0.25], ["V", "4g", 0.3082, 0.2621, 0.6537], ["V", "4g", 0.4315, 0.2489, 0.0495], ["O", "2f", 0.5, 0.4522, 0.25], ["O", "4g", 0.1091, 0.3614, 0.6531], ["O", "4g", 0.2375, 0.0854, 0.0571], ["O", "4g", 0.3321, 0.407, 0.4664], ["O", "4g", 0.418, 0.0805, 0.8545]], "relaxed_in": "r²SCAN+U (U = 1 eV on V)", "starting_structure": "a measured one from the Crystallography Open Database"}, "values": {"formation_energy_with_its_atom_put_in_its_element_eV": 4.64, "element_as": "V's fitted energy", "change_of_net_moment_muB": 1.0}, "ground_state": {"method": "r²SCAN+U", "program": "dft", "energy_above_hull_meV_per_atom": 7, "magnetic_order": "antiferromagnetic"}, "notes_on_the_results": {"notes": ["Of the sites that DFT relaxed, the cheapest is V2.", "Relaxing moves the nearest atoms: 6 O by between 0.03 Å inwards and 0.35 Å outwards. The distances that shorten by 0.4 Å or more, to under 3.6 Å, are 1 O–V from 3.36 to 1.73 Å, 1 Ba–V from 4.00 to 3.46 Å, 1 V–V from 4.98 to 3.44 Å, 1 O–V from 3.93 to 3.14 Å, 1 O–V from 4.43 to 3.39 Å, 1 O–V from 4.58 to 3.43 Å and 2 more, which may include new bonds. One further V atom moves by 1.6 Å.", "The crystal's gap in r²SCAN+U is 1.14 eV, and the vacancy leaves 2.0 empty states in it, about 0.7 eV above the valence band. Further empty levels lie down to about 0.3 eV under the conduction band.", "If V's charge in the crystal is +4, as was assumed, its vacancy leaves four holes. A U can hold them on single atoms, so relaxations were started with them on chosen atoms, and with none chosen. In the lowest, they go mainly to 1 V at 2.9 Å, 1 V at 3.2 Å, 1 V at 3.5 Å and 1 V at 5.9 Å from the empty site. The moment within those atoms' spheres is 0.0 μB, against 0.6 in the crystal. Of the three starts, one ended in that state. The start on 1 V at 2.9 Å and 3 V at 3.0 Å ended with them on 1 V at 2.9 Å, 1 V at 3.0 Å, 1 V at 3.2 Å and 1 V at 3.5 Å, 0.26 eV higher. The start on 1 V at 2.9 Å, 2 V at 3.0 Å and 1 V at 3.7 Å ended with them on 1 V at 2.9 Å, 1 V at 3.0 Å, 1 V at 3.2 Å and 1 V at 3.5 Å, 0.28 eV higher. No start put a lone hole on a single anion. Other placements may be lower.", "A learned potential (PET-OMat) gave DFT its first guess. It also pushed the atoms around this vacancy to look for other minima, and the lowest that it reached in that way led DFT to the form that counts. Such a search can miss a still lower one. Five further starting structures for DFT, on one of the sites, had a new bond or two between the vacancy's anions, or one anion moved into the empty site. Those gave no clearly lower form. Also relaxed: V2 from its first guess, 0.18 eV higher (its largest move is O's 0.35 Å); V2 from a starting structure with an anion in the empty site, 0.20 eV higher (its largest move is O's 0.34 Å); V2 from a starting structure with bonded anions, 0.36 eV higher (its largest move is O's 0.34 Å); V2 from a starting structure with an anion in the empty site, 0.42 eV higher; V2 from a starting structure with bonded anions, 0.63 eV higher. A further site was relaxed only with that potential, which puts V1 higher, though it can misrank them.", "The remaining notes are on the crystal's structure and ground state.", "Learned potentials relaxed some other structures of this formula and put them higher, and DFT didn't calculate them, so one may still be lower."]}, "run_times": {"this_property": ["The learned potential PET-OMat, relaxations of a supercell with a vacancy (111 atoms, 2 defect positions): 5.7 min on 16 vCPUs (AMD EPYC).", "r²SCAN+U relaxation in a fixed cell, 14 runs (111 atoms, 4 k-points, spin-polarised): from 3.9 min (9 steps) to 13 min (18 steps) on 16 vCPUs (AMD EPYC), summing to 84 min.", "r²SCAN+U single point, 2 runs (56 atoms, spin-polarised): 17 s (8 k-points) and 24 s (24 k-points) on 16 vCPUs (AMD EPYC).", "r²SCAN+U relaxation in a fixed cell, 10 runs (4 k-points, spin-polarised): from 2.8 min (112 atoms, 13 steps) to 12 min (111 atoms, 19 steps) on 16 vCPUs (AMD EPYC), summing to 66 min.", "r²SCAN+U single point, 2 runs (111 atoms, 12 k-points, spin-polarised): 2.5 to 2.8 min each on 16 vCPUs (AMD EPYC).", "Together these used 43 vCPU-hours.", "Its runs, timed or not, include those on the perfect crystal, but not any shared ones behind its element's energy."]}}